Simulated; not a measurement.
{"formula": "KZn2(HPO4)(PO4)", "space_group": "P-1", "property": "orbital make-up of the electronic states", "method": {"name": "r²SCAN, with Löwdin's projections of the states", "program": "our DFT code", "known_error": "In our tests on 61 crystals, our DFT code and VASP agreed within 0.05 eV on a centre and 1 point on a share nine times in ten, but another choice of orbitals often changes a share by 10 to 60% of itself, and typically moves a centre by 0.1 eV, or by 0.3 for an early metal's d and 0.7 for a metal's p."}, "notes": ["Our DFT code projects the states on free atoms' orbitals, made orthogonal by Löwdin's method, and our own script averages over energy, so counts and shares are approximate.", "A shell's centre is the mean energy of the middle 80% of its filled states, over all its element's atoms, and its marks are the means around their 10% and 90% points. Its count includes its share of the bonds, so a formally empty shell has one too.", "What a shell has below the lowest energy that is counted, as in the 2s bands of N, O and F, is left out, so its count can be short.", "In our tests against measurement (in arXiv:1505.05245 and arXiv:2007.11150), r²SCAN put the d states of Zn and Cd 1.6 to 3.2 eV too high.", "Energies are from the valence-band top, and states are counted down to −12 eV, or −17 for K 3p and Zn 3d. A shell may have gaps between its marks, so its centre is a mean and needn't be a level. Weight in a distant band can pull a mark far out, and the centre too.", "The shares of the highest filled and the lowest empty state are means over any states that are degenerate with them. Those within 0.3 eV can differ, since a flatter band nearby can outweigh that state.", "The remaining notes are on the crystal's structure and ground state.", "The gap in r²SCAN is typically 20 to 30% too narrow, by our tests."], "caution": "Some of these results are doubtful; see the notes after them.", "structure": {"cell": {"a": 5.2, "b": 8.848, "c": 9.453, "alpha": 97.1, "beta": 101.8, "gamma": 107.02}, "sites": [["K", "2i", 0.0939, 0.3026, 0.3201], ["Zn", "2i", 0.1858, 0.8868, 0.109], ["Zn", "2i", 0.2752, 0.3843, 0.7643], ["H", "2i", 0.4645, 0.9237, 0.606], ["P", "2i", 0.3514, 0.7503, 0.3961], ["P", "2i", 0.4126, 0.2452, 0.0532], ["O", "2i", 0.0871, 0.6073, 0.3299], ["O", "2i", 0.2134, 0.2332, 0.8991], ["O", "2i", 0.2451, 0.1129, 0.1211], ["O", "2i", 0.3142, 0.7758, 0.9657], ["O", "2i", 0.3471, 0.8095, 0.5606], ["O", "2i", 0.3599, 0.8921, 0.3161], ["O", "2i", 0.3913, 0.3006, 0.5967], ["O", "2i", 0.464, 0.4067, 0.1514]], "relaxed_in": "r²SCAN", "starting_structure": "a measured one from the Crystallography Open Database"}, "values": {"filled_shells": {"K 3p": {"electrons_per_atom": 6.0, "centre_eV": -10.89, "lower_mark_eV": -10.9, "upper_mark_eV": -10.8}, "Zn 3d": {"electrons_per_atom": 9.9, "centre_eV": -3.79, "lower_mark_eV": -5.5, "upper_mark_eV": -1.7}, "H 1s": {"electrons_per_atom": 0.4, "centre_eV": -7.84, "lower_mark_eV": -9.2, "upper_mark_eV": -4.3}, "P 3p": {"electrons_per_atom": 1.1, "centre_eV": -5.02, "lower_mark_eV": -6.8, "upper_mark_eV": -2.3}, "O 2p": {"electrons_per_atom": 5.2, "centre_eV": -2.87, "lower_mark_eV": -6.7, "upper_mark_eV": -0.4}}, "shares_within_0.3_eV_of_the_valence_band_top_percent": {"O 2p": 88, "Zn 3d": 10, "the rest": 1}, "shares_within_0.3_eV_of_the_conduction_band_bottom_percent": {"O 2p": 4, "H 1s": 1, "the rest": 94}, "shares_of_the_highest_filled_state_percent": {"O 2p": 87, "Zn 3d": 12, "the rest": 1}, "shares_of_the_lowest_empty_state_percent": {"O 2p": 3, "H 1s": 1, "the rest": 95}}, "ground_state": {"method": "r²SCAN", "program": "our DFT code", "energy_above_hull_meV_per_atom": 0, "magnetic_order": "none"}, "notes_on_the_results": {"notes": ["The highest energy at which K 3p holds most of the states is −10.82 eV, and the next band begins 1.60 eV above that.", "The rest of the states lies in shells that aren't named, such as most elements' outer s, or in no orbital, as between the atoms. At the conduction-band bottom it is so large that the named shells are a poor description. Most metals' empty p shells aren't projected on, so their neighbours' counts and shares take in part of that weight."]}, "run_times": {"this_property": ["Our DFT code, r²SCAN single point with density of states (28 atoms, 45 k-points, 504-point k-mesh for the density of states): 91 s on 16 vCPUs (AMD EPYC)."]}}